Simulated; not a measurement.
{"property": "XPS core-level shifts at a defect", "host": "SiGe, ordered as zinc blende (the real alloy is random)", "formula": "SiGe", "space_group": "F-43m", "defect": "B on a site of Ge", "symbol": "B_Ge(-1)", "charge": -1, "series": ["Core-level shifts of the host's atoms around a guest on a site of Ge in SiGe, ordered as zinc blende (the real alloy is random)"], "method": "Every value is calculated by DFT, and not measured, in the plane-wave PAW program VASP 6.6.1. The cell has 216 sites, on a lattice from r²SCAN in our DFT code, with one mean-value k-point, a cutoff of 410 eV, a finer grid for the density than usual and the PAW files B_GW, Ge_GW and Si_GW. The Ge that gets a hole has Ge_d_GW instead, whose d shell is in the valence, both with the hole and without, but not in the relaxation or the table of atoms. The start is the lowest state of this charge in an earlier search of many sites, shapes and spins, in r²SCAN and HSE06. Its relaxation is in the meta-GGA r²SCAN, as a closed shell. That state's bonds, charges and core levels are used to choose at most three atoms, within 5.5 Å of the defect. On that structure, r²SCAN, the screened hybrid HSE06 and the GGA PBEsol give each one's binding energy as the difference of two total energies (ΔSCF), without and with a whole core hole. Its electron leaves the cell, the valence electrons relax, and the atoms and the other core electrons are held. The hole has no spin, and there is no spin–orbit coupling. Such an energy holds a constant of the PAW file, so only its shift is given, from a reference in the same supercell. Our own code aligns each cell with the perfect one by its far atoms' core levels, and takes out the potential of a charged defect's images, as Kumagai and Oba's point charges (Phys. Rev. B 89, 195205) in the crystal's calculated static permittivity. Bader charges are from critic2, with the smooth valence density summed in the whole density's basins, so they can differ from all-electron ones. The warm-ups start from neutral atoms' density, which in a charged cell draws a harmless warning from VASP's mixer (BRMIX).", "definitions": "A positive shift is to a higher binding energy. It's that between two peaks of one sample, with one Fermi level, in the limit of few defects. A defect that moves the Fermi level also moves all the peaks together, which isn't counted. A charged defect's own potential is counted, with no screening by free carriers or by a nearby defect of the other sign. The initial-state part is from the Kohn–Sham core level in the ground state, and the screening part is the rest, which is negative where the electrons screen the hole better than at the reference. The final state is the one that an SCF with a closed shell reached, and there are no satellites, widths or intensities. Few atoms lie beside a dilute defect, so a shift doesn't show that its peak could be seen. A small v is a vacancy.", "lab_check": "This method missed its lab check, whose mark was a mean miss of 25%. On 36 shifts of a host's atom with one or two known bonds changed, r²SCAN's mean miss was 0.63 eV, or 56% of the measured shifts' mean size (59% in HSE06 and 52% in PBEsol). Of the 34 that were measured at 0.3 eV or more, it gave 33 the right sign and 1 almost no shift, but it gave the smaller shift of Si–H in silicon the wrong sign. All are lines of O, C, Si, Ge or As, so no metal's line was checked, and none was measured at a lone defect in a bulk crystal. They are of the same bond at a surface, at an interface or in a film, where its strain, screening and charge differ. Our shift was too large in 13 of the 14 where our defect was charged (mostly O–H), and too small in 15 of the 22 where it was neutral. On 6 shifts between two forms of a guest, mostly in heavily doped or implanted samples, r²SCAN's mean miss was 2.55 eV (89%), with every sign right. Most of that miss is from two shifts in SiO₂ between forms of opposite charge, which it made about 2.5 times too large.", "known_error": "In our tests in r²SCAN, a cell about twice as large moved 35 shifts at 16 charged defects by a mean 0.02 eV (1.5% of their mean size) and at most 0.08, and 12 shifts at 6 neutral ones by a mean 0.04 eV (6%) and at most 0.15, at a deep defect in silicon. A cutoff of 600 eV with harder PAW files for the light elements moved 20 shifts by a mean 0.01 eV (0.7%). Like atoms' core levels in the perfect cells differ by up to 0.04 eV, and mostly by under 0.01, so a shift of under 0.1 eV means little. Searching 61 defects again, with three times the random moves, found a lower state at 7 of their 183 stable charges (4%).", "notes": ["B's own line isn't given, as this defect is the reference for B's other forms in this crystal.", "With one k-point, atoms that should be alike beside a deep defect in silicon can differ in their places and shifts, and the most shifted of them is the one given. This host's narrow gap probably gives it the same error.", "In our tests on a few gas molecules, the frozen core of this PAW file for Si made Si 2p shifts about 10% larger than all-electron ΔSCF's in PySCF with bonds to F or Cl, and about 20% with bonds to O."], "lines": [{"line": "Si 2p", "atom": "Si5", "which": "the Si whose bonds the defect changes most, or one of several such, which is on or near a site of its own, 2.1 Å from the nearest part of the defect", "neighbours_in_r²SCAN": "1 B at 2.09 Å and 3 Ge at 2.44 Å", "against": "the line of Si in the perfect crystal", "shift_eV": {"r²SCAN": -0.26, "HSE06": -0.26, "PBEsol": -0.24}, "agreement_between_methods": "The three methods agree on the sign. They span 0.02 eV, or 8% of their mean size.", "parts_in_r²SCAN_eV": {"initial_state": -0.29, "screening": 0.03}, "alignment_and_images_included_in_r²SCAN_eV": -0.21, "reference_sites_in_r²SCAN": [{"neighbours": "4 Ge at 2.40 Å", "Bader_charge_e": 0.35}]}, {"line": "Ge 2p", "atom": "Ge15", "which": "of the Ge at and around the defect, the one with the largest initial-state shift, which is on or near a site of its own, 3.8 Å from the nearest part of the defect", "neighbours_in_r²SCAN": "4 Si at 2.40 to 2.44 Å", "against": "the line of Ge in the perfect crystal", "shift_eV": {"r²SCAN": -0.3, "HSE06": -0.3, "PBEsol": -0.28}, "agreement_between_methods": "The three methods agree on the sign. They span 0.02 eV, or 7% of their mean size.", "parts_in_r²SCAN_eV": {"initial_state": -0.29, "screening": -0.01}, "alignment_and_images_included_in_r²SCAN_eV": -0.21, "reference_sites_in_r²SCAN": [{"neighbours": "4 Si at 2.40 Å", "Bader_charge_e": -0.35}]}], "structure_in_r²SCAN": {"shape": "One B lies on a 4-fold site of Ge, with 4 Si at 2.08 to 2.09 Å.", "largest_force_eV_per_Å": 0.02, "triplet_above_the_closed_shell_at_this_structure_and_k_point_eV": 1.09, "nearest_and_most_shifted_atoms": {"columns": "atom, x, y and z (Å from the defect's middle), and initial-state shift (eV; Ge 2p and Si 2p) from its own site in the perfect crystal, or for one of the defect's own atoms from its reference. The initial-state shifts of Ge are rough here, with the d shell frozen, which has moved them by up to 0.6 eV, or more than their size", "rows": ["B1 0.000 0.000 0.000 –", "Si2 1.201 1.210 1.201 -0.29", "Si3 -1.210 -1.200 1.201 -0.29", "Si4 1.201 -1.201 -1.210 -0.29", "Si5 -1.206 1.206 -1.206 -0.29", "Ge6 -0.020 -2.705 2.705 -0.26", "Ge7 2.705 0.020 2.705 -0.26", "Ge8 2.705 -2.705 -0.020 -0.26", "Ge9 0.011 2.711 2.705 -0.26", "Ge10 2.705 -0.011 -2.711 -0.26", "Ge11 2.705 2.711 0.011 -0.26", "Ge12 -2.711 -0.011 2.705 -0.26", "Ge13 -2.711 -2.705 0.011 -0.26", "Ge14 0.011 -2.705 -2.711 -0.26", "Ge15 -2.710 0.017 -2.710 -0.26", "Ge16 -0.016 2.710 -2.710 -0.26", "Si17 4.136 -1.383 1.383 -0.28", "Si18 1.383 -1.383 4.136 -0.28", "Si19 1.383 -4.136 1.383 -0.28", "Si20 -1.391 -4.138 -1.391 -0.28"]}, "primitive_cell_Å": ["2.7734 -2.7734 0.0000", "-2.7734 0.0000 -2.7734", "2.7734 2.7734 0.0000"], "supercell_matrix": [[3, 6, 3], [3, 0, 3], [3, 0, -3]], "nearest_image_Å": 16.6}, "run_times": ["r²SCAN relaxation in VASP, with core levels and a triplet's single point (216 atoms): 1,499 s on 16 vCPUs (AMD EPYC).", "r²SCAN relaxation of the perfect cell in VASP, with core levels (216 atoms): 697 s on 16 vCPUs (AMD EPYC).", "r²SCAN single point in VASP, and its Bader charges in critic2, 2 runs (216 atoms): 841 to 859 s each on 16 vCPUs (AMD EPYC).", "r²SCAN single points without a core hole and with each, in VASP, from a semilocal warm-up, 4 runs (216 atoms): 752 to 1,162 s each on 16 vCPUs (AMD EPYC, Intel Xeon).", "HSE06 single point without a core hole, in VASP, from a semilocal warm-up, 4 runs (216 atoms): 1,631 to 1,933 s each on 16 vCPUs (AMD EPYC, Intel Xeon).", "HSE06 single point with a core hole, in VASP, from a semilocal warm-up, 4 runs (216 atoms): 1,405 to 2,105 s each on 16 vCPUs (AMD EPYC).", "PBEsol single points without a core hole and with each, in VASP, from a semilocal warm-up, 4 runs (216 atoms): 280 to 551 s each on 16 vCPUs (AMD EPYC, Intel Xeon).", "PBEsol single point without a core hole, in VASP, from a semilocal warm-up (216 atoms): 227 s on 16 vCPUs (Intel Xeon)."]}